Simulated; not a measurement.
{"series": "CH3CCH2N(CH3)CH3* → N(CH3)2* + CH3CCH2*, on the clean faces of conductors", "what_changes": "the face", "about": "These values are gathered from the members' own records, and the series may have further members that aren't given here. A pair of members is compared in the methods that have both. The methods disagree on it if two put it in opposite orders, each by more than any stated margin, and it's otherwise too close to tell if one is within that margin. Signs are counted likewise. A percentage is null where the mean size is within the margin. Agreement between methods doesn't show that they're right.", "quantities": [{"quantity": "the reaction's energy, in eV", "methods_and_checks": ["Plane-wave PAW DFT. rev-vdW-DF2 made the structures and vibrations, from starts that learned potentials proposed, and r²SCAN+rVV10, optB88-vdW and RPBE are single points on those structures. optB88-vdW is close kin to rev-vdW-DF2, so their agreement shows little, and RPBE has no dispersion, so it binds large fragments too weakly. A star marks what is adsorbed. Each fragment is alone in its cell on a clean face, where a film that grows is crowded and rough. Energies are electronic, with no zero-point energy unless they say so. Against 9 binding energies of H, O and small molecules on Ru, Rh and Ir, derived from measurements, the mean absolute error was 0.33 eV (29% of the mean size) in rev-vdW-DF2, 0.49 (43%) in r²SCAN+rVV10, 0.33 (29%) in optB88-vdW and 0.29 (25%) in RPBE. In rev-vdW-DF2, all of them were too strong. RPBE's error is mostly that of NH₃ and two alkanes, which it binds too weakly or not at all. In rev-vdW-DF2, 7 differences between them of over 0.2 eV (0.61 on average) were 25% off, and 100% had the right sign. So rev-vdW-DF2 missed our pass mark (0.2 eV and 25%, with differences under 50% off and 85% right in sign). Trends between faces are barely tested. No measured case had a halogen, a precursor or a large ligand, or was on Mo or a compound."], "members": [{"member": "NiAl(100)", "rev-vdW-DF2": -0.66, "r²SCAN+rVV10": -0.73, "optB88-vdW": -0.71, "RPBE": -0.83}, {"member": "NiSi(111)", "rev-vdW-DF2": -0.96, "r²SCAN+rVV10": -1.06, "optB88-vdW": -1.02, "RPBE": -1.29}, {"member": "Ni₂Al₃(10-11)", "rev-vdW-DF2": -0.58, "r²SCAN+rVV10": -0.73, "optB88-vdW": -0.62, "RPBE": -0.65}], "agreement": {"margin": 0.05, "all methods but RPBE": {"on_each_member's_sign": {"agree": 3, "disagree": 0}, "on_each_pair's_order": {"agree": 2, "disagree": 0, "too_close_to_tell": 1}}, "all methods": {"on_each_member's_sign": {"agree": 3, "disagree": 0}, "on_each_pair's_order": {"agree": 2, "disagree": 0, "too_close_to_tell": 1}}, "r²SCAN+rVV10 against rev-vdW-DF2": {"on_each_member's_sign": {"agree": 3, "disagree": 0}, "on_each_pair's_order": {"agree": 2, "disagree": 0, "too_close_to_tell": 1}, "mean_difference": -0.107, "mean_absolute_difference_as_percent_of_the_mean_size": 14.5, "mean_absolute_difference_in_changes_between_members_as_percent_of_their_mean_size": 21.1}, "optB88-vdW against rev-vdW-DF2": {"on_each_member's_sign": {"agree": 3, "disagree": 0}, "on_each_pair's_order": {"agree": 3, "disagree": 0}, "mean_difference": -0.05, "mean_absolute_difference_as_percent_of_the_mean_size": 6.8, "mean_absolute_difference_in_changes_between_members_as_percent_of_their_mean_size": 5.3}, "RPBE against rev-vdW-DF2": {"on_each_member's_sign": {"agree": 3, "disagree": 0}, "on_each_pair's_order": {"agree": 3, "disagree": 0}, "mean_difference": -0.19, "mean_absolute_difference_as_percent_of_the_mean_size": 25.9, "mean_absolute_difference_in_changes_between_members_as_percent_of_their_mean_size": 68.4}}}, {"quantity": "the barrier, as the rise from the reactants to the highest of them, the top and the products, in eV", "methods_and_checks": ["Plane-wave PAW DFT. rev-vdW-DF2 made the structures and vibrations, from starts that learned potentials proposed, and r²SCAN+rVV10, optB88-vdW and RPBE are single points on those structures. optB88-vdW is close kin to rev-vdW-DF2, so their agreement shows little, and RPBE has no dispersion, so it binds large fragments too weakly. A star marks what is adsorbed. Each fragment is alone in its cell on a clean face, where a film that grows is crowded and rough. Energies are electronic, with no zero-point energy unless they say so. Against 15 barriers of small molecules on Ru, Rh, Ir and NiAl, derived from measurements (three are those of functionals that match molecular beams, one of them RPBE), the mean absolute error was 0.41 eV (46% of the mean size) in rev-vdW-DF2, 0.50 (55%) in r²SCAN+rVV10, 0.35 (39%) in optB88-vdW and 0.16 (18%) in RPBE. On average rev-vdW-DF2 put the 7 from the gas 0.56 eV (77%) too low, the 5 splittings on the surface 0.29 eV (31%) too low and the 3 recombinations 0.28 eV (22%) too high. In rev-vdW-DF2, 29 differences between them of over 0.2 eV (0.87 on average) were 58% off, and 86% had the right sign. So rev-vdW-DF2 missed our pass mark (0.2 eV and 25%, with differences under 50% off and 85% right in sign). RPBE met it. Trends between faces are barely tested. No measured case had a halogen, a precursor or a large ligand, or was on Mo or a silicide."], "members": [{"member": "NiAl(100)", "rev-vdW-DF2": 0.77, "r²SCAN+rVV10": 0.82, "optB88-vdW": 0.68, "RPBE": 0.64}, {"member": "NiSi(111)", "rev-vdW-DF2": 1.02, "r²SCAN+rVV10": 1.14, "optB88-vdW": 0.93, "RPBE": 0.87}, {"member": "Ni₂Al₃(10-11)", "rev-vdW-DF2": 0.77, "r²SCAN+rVV10": 0.81, "optB88-vdW": 0.69, "RPBE": 0.68}], "agreement": {"margin": 0.05, "all methods but RPBE": {"on_each_member's_sign": {"agree": 3, "disagree": 0}, "on_each_pair's_order": {"agree": 2, "disagree": 0, "too_close_to_tell": 1}}, "all methods": {"on_each_member's_sign": {"agree": 3, "disagree": 0}, "on_each_pair's_order": {"agree": 2, "disagree": 0, "too_close_to_tell": 1}}, "r²SCAN+rVV10 against rev-vdW-DF2": {"on_each_member's_sign": {"agree": 3, "disagree": 0}, "on_each_pair's_order": {"agree": 2, "disagree": 0, "too_close_to_tell": 1}, "mean_difference": 0.07, "mean_absolute_difference_as_percent_of_the_mean_size": 8.2, "mean_absolute_difference_in_changes_between_members_as_percent_of_their_mean_size": 32.0}, "optB88-vdW against rev-vdW-DF2": {"on_each_member's_sign": {"agree": 3, "disagree": 0}, "on_each_pair's_order": {"agree": 2, "disagree": 0, "too_close_to_tell": 1}, "mean_difference": -0.0867, "mean_absolute_difference_as_percent_of_the_mean_size": 10.2, "mean_absolute_difference_in_changes_between_members_as_percent_of_their_mean_size": 4.0}, "RPBE against rev-vdW-DF2": {"on_each_member's_sign": {"agree": 3, "disagree": 0}, "on_each_pair's_order": {"agree": 2, "disagree": 0, "too_close_to_tell": 1}, "mean_difference": -0.123, "mean_absolute_difference_as_percent_of_the_mean_size": 14.5, "mean_absolute_difference_in_changes_between_members_as_percent_of_their_mean_size": 24.0}}}]}